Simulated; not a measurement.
{"formula": "La3PdPt2Sn3", "space_group": "P-62m", "property": "optical response and colour of a metal", "method": {"name": "r²SCAN", "program": "dft", "known_error": "In our tests on 21 metals, its reflectance near 633 nm missed the measured one by 4 percentage points in the median, but by 19 to 28 in copper, TiN and AuAl₂, and in an earlier test by 38 in VN."}, "notes": ["The spectrum is that of independent particles, without local fields or spin–orbit coupling. The free electrons' damping isn't calculated, but taken as 0.1 eV. The transitions between bands are smeared by 0.1 eV, and their lifetimes, which would smooth peaks and dips, are left out.", "A reflectance is a flat surface's at normal incidence, and the colour is that of its mirror reflection in daylight. They and ε are means over polarisations. The film is free-standing and has that mean ε, and the sunlight is AM1.5G. The sphere is far smaller than the wavelength, and a value for a range is a mean over photon energy. The dip is the lowest clear local minimum from 390 to 750 nm, and its place is only rough.", "r²SCAN misplaces the f levels of La, so the transitions from or to them are unreliable.", "The lowest plasmon is taken as the first energy at which ε₁ rises through zero with an ε₂ under 2, or under 5 if that zero is sharp. The strongest peak of energy loss can lie far higher. Over 8 eV ε₁ often grazes zero, so the plasmon can be many eV wide, and another zero could have counted. Its energy hasn't been tested against measurement."], "structure": {"cell": {"a": 7.698, "c": 4.204}, "sites": [["La", "3f", 0.4162, 0, 0], ["Pd", "1a", 0, 0, 0], ["Pt", "2d", "1/3", "2/3", 0.5], ["Sn", "3g", 0.7534, 0, 0.5]], "relaxed_in": "r²SCAN", "starting_structure": "a calculated one from the Open Quantum Materials Database"}, "values": {"unscreened_plasma_energy_of_free_electrons_eV": 2.38, "least_unscreened_plasma_energy_over_polarisations_eV": 1.98, "polarisation_of_plasmon_and_onset": "along c", "lowest_plasmon_eV": 13.36, "interband_onset_eV": null, "reflectance_percent": {"450 nm": 45, "550 nm": 50, "633 nm": 56, "650 nm": 58}, "permittivity_at_633_nm": {"ε1": -2.5, "ε2": 21}, "dip_in_reflectance": {"wavelength_nm": 420, "reflectance_percent": 43}, "interband_ε2": {"0.5 eV": 34, "0.75 eV": 33, "1 eV": 31, "1.25 eV": 26, "1.5 eV": 32, "2 eV": 19, "3 eV": 13, "5 eV": 9.0}, "plasmonic_quality_−ε1/ε2_at_633_nm": 0.12, "colour_CIELAB": {"L*": 76, "a*": 2, "b*": 5, "C*": 6}, "sunlight_absorbed_by_an_opaque_piece_percent": 46, "daylight_through_a_10_nm_film_percent": 26, "width_of_hyperbolic_range_eV": 0.0, "absorption_of_a_small_sphere_in_water_um2_per_um3": {"400 to 700 nm": 15, "700 to 1350 nm": 3.9}, "mean_interband_ε2_from_800_to_2500_nm": 31}, "ground_state": {"method": "r²SCAN", "program": "dft", "energy_above_hull_meV_per_atom": 0, "magnetic_order": "none"}, "notes_on_the_results": {"notes": ["The free electrons' plasma energy is 2.38 eV (2.0 across c and 3.0 along c). The plasmon is given for light polarised along c, where the crystal conducts best. That polarisation's ε₁ first rises through zero at 0.40 eV, but with an ε₂ of 31 that is too damped to count as a plasmon. The lowest zero that is sharp, or has little loss, is the plasmon at 13.36 eV.", "Up to 8 eV, the mean ε₂ of the transitions between bands has local peaks of 38 at 0.6 eV and 37 at 1.6 eV. For light polarised along c, the ε₂ of the transitions between bands is already over 1 at 0.3 eV, the lowest energy that is looked at, so no onset is given. A clear window, in which it stays under 1 just above the plasmon, is looked for only where the plasmon lies under 5 eV.", "At 633 nm, by axis, ε is −5.0 + 22i across c and 2.3 + 17i along c. Depending on the polarisation, it reflects 60% across c and 49% along c, a contrast of 11 points.", "The absorption of a small sphere of it in water has no strong, clear peak between 0.5 and 5 eV, but rises to 56 μm² per μm³ by 5 eV. The sphere's plasmon needs ε₁ near −3.5 and a small ε₂.", "From 1.71 eV to 2.24 eV, ε₁ is negative for one polarisation and positive for another, and that is the widest of several such stretches. But to count as hyperbolic it has to be larger in size than ε₂ in both, and no such range is 0.05 eV wide. Within that stretch it comes nearest at 1.80 eV, where ε is −7.0 + 33i across c and 3.4 + 19i along c."]}, "run_times": {"this_property": ["r²SCAN single point with independent-particle optics (9 atoms, 360 k-points, 178 bands, k·p interpolation between the k-points): 2.7 min on 4 vCPUs (AMD EPYC)."]}}